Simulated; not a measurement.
{"formula": "AgAlTeSe", "space_group": "I2_12_12_1", "property": "point defect", "of": {"defect": "Se on Te's site"}, "method": {"name": "r²SCAN+rVV10 supercell at one k-point, searched from several starting structures in PBEsol, corrected for its size, and set against HSE06's band edges", "program": "VASP 6.6.1, with our DFT code for the band edges and the permittivity, and pydefect 0.10.1 for the correction"}, "notes": ["Charges from +2 to −2 were calculated, in a supercell of 48 atoms whose images lie 11.4 Å apart. There, at one mean-value k-point, away from Γ, VASP relaxed 15 defect structures with PBEsol, and then, with r²SCAN+rVV10, the best at each charge that the defect held. A relaxation stops, often at its first step in the second functional, once it is predicted to gain under 4 meV more in the first or 8 meV in the second, and that gain is counted. One that runs out of steps may have up to 50 meV left. The size correction (after Kumagai and Oba) uses a static permittivity of 8.8 to 9.2 by axis.", "An electron that might trap itself beside it wasn't sought. Only the nearest neighbours are listed, so longer bonds may be left out.", "The remaining notes are on the crystal's structure and ground state.", "r²SCAN+rVV10 puts Cu's and Ag's filled d levels too high, so such a compound's gap is typically 0.6 to 1.1 eV too narrow, and can close.", "With spin–orbit coupling a gap in r²SCAN+rVV10 is usually too narrow, so it needn't be nearer the real one than the gap without."], "structure": {"cell": {"a": 6.078, "b": 6.281, "c": 11.382}, "sites": [["Ag", "4c", 0, 0.25, 0.1107], ["Al", "4c", 0, 0.25, 0.6164], ["Te", "4a", 0.7328, 0, 0.25], ["Se", "4b", 0.25, 0.9593, 0]], "relaxed_in": "r²SCAN+rVV10", "starting_structure": "a calculated one, made by putting other elements into a structure from the Materials Project or the Crystallography Open Database and relaxing it with the learned potential PET-OMat"}, "values": {"host_band_gap_eV": 2.07, "stable_charges": [0], "transition_levels": [], "formation_energy_with_fermi_level_at_valence_band_top_eV": {"0": 0.08}, "formation_energy_with_fermi_level_in_mid_gap_eV": 0.08, "growth_for_these_energies": {"favours_the_defect": "most", "chemical_potentials_from_elements_at_0_K_eV": {"Se": -0.68, "Te": 0.0}, "in_equilibrium_with": ["the phases into which the crystal would decompose, in its place", "solid AgAlTe₂ from the Materials Project", "solid Ag₂Te from our own calculations", "solid Al₂Se₃ (structure by analogy)"]}}, "ground_state": {"method": "r²SCAN+rVV10", "program": "our DFT code", "energy_above_hull_meV_per_atom": 27, "magnetic_order": "none"}, "notes_on_the_results": {"notes": ["Aligned by the mean electrostatic potential, HSE06's valence-band top lies 0.36 eV below r²SCAN+rVV10's, and its conduction-band bottom 0.14 eV above r²SCAN+rVV10's, whose gap is 1.57 eV with the supercell's settings. These values leave out spin–orbit coupling, which narrows the ground state's gap by 0.14 eV. Unless it is said below, a deep level stays put while those edges move, so its depth changes by that edge's shift.", "The defect is neutral at every Fermi level, with no level in the gap.", "At a charge of 0, it has 2 Al at 2.42 Å and 2 Ag at 2.66 Å, where Te had 2 Al at 2.60 Å and 2 Ag at 2.76 Å.", "These energies put the crystal 27 meV per atom above its competing phases of other formulas, which is within the functional's error, so it is taken as level with them, which narrows the chemical potentials' range or fixes them."], "on_the_method": {"known_error": "This sort of defect wasn't checked systematically, but donors' levels deeper than 0.1 eV were 0.4 eV from measured ones on average, and anion vacancies' 0.6 eV; formation energies were 0.5 eV off for Schottky and Frenkel pairs, nearly all in halides, and a like calculation of neutral oxygen vacancies was 0.8 eV off."}}, "run_times": {"this_property": ["Our DFT code, r²SCAN single point, 2 runs (8 atoms): 12 s (48 k-points) and 19 s (180 k-points) on 4 vCPUs (AMD EPYC).", "Our DFT code, r²SCAN single point with band energies, 2 runs (8 atoms, 48 k-points): 9 s (bands at 4 k-points) and 21 s (bands at 76 k-points) on 4 vCPUs (AMD EPYC).", "Our DFT code, HSE06 single point with band energies (8 atoms, 48 k-points, bands at 2 k-points): 57 s on 16 vCPUs (AMD EPYC).", "Our DFT code, r²SCAN single point with band energies (8 atoms, 5×5×5 k-mesh, bands at 4 k-points): 12 s on 4 vCPUs (AMD EPYC).", "Our DFT code, r²SCAN DFPT Γ-point phonons, permittivity and Born charges with their ground state (8 atoms, 72 k-points, 6×6×6 k-mesh for the density and further k-points of its own for the field's response): 56 s on 16 vCPUs (AMD EPYC).", "pydefect, finite-size charge corrections, 12 runs: 2 to 3 s each on 4 vCPUs (Intel Xeon), summing to 26 s.", "Its runs, timed or not, include those on the perfect crystal, and any on an element, but not those behind its hull of competing phases."]}}